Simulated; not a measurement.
{"formula": "K4SrNp3O12", "space_group": "Im-3m", "property": "altermagnetism and spin splitting", "method": {"name": "r²SCAN+U (U = 1 eV on Np)", "program": "dft", "known_error": "Its classing of a given order agreed with a second analysis for all 137 antiferromagnets in our tests, so it is as sure as the calculated order and structure."}, "notes": ["In the calculated order, spins are opposed in all of the Np–Np pairs at 4.32 Å and in none at 6.11 Å. The real crystal's pattern can be another.", "The values leave out spin–orbit coupling.", "The remaining notes are on the crystal's structure and ground state.", "The moments on neptunium are the spins alone, without the orbital moment, which opposes the spin and is usually as large or larger. The real moments on neptunium, and their order, may be quite different, or they may vanish.", "With spin–orbit coupling a gap in r²SCAN+U is usually too narrow, so it needn't be nearer the real one than the gap without.", "r²SCAN+U can choose the wrong magnetic order, or give one to a crystal that really has none."], "caution": "The crystal's structure or ground state is in some doubt; see the notes after the results.", "values": {"is_altermagnet": false, "largest_spin_moment_within_a_sphere_μB": 0.96}, "structure": {"cell": {"a": 8.639}, "sites": [["K", "8c", 0.25, 0.25, 0.25], ["Sr", "2a", 0, 0, 0], ["Np", "6b", 0, 0.5, 0.5], ["O", "12d", 0.25, 0, 0.5], ["O", "12e", 0.2794, 0, 0]], "relaxed_in": "r²SCAN+U (U = 1 eV on Np)", "starting_structure": "a calculated one from the Alexandria database"}, "ground_state": {"method": "r²SCAN+U", "program": "dft", "energy_above_hull_meV_per_atom": 0, "magnetic_order": "antiferromagnetic"}, "notes_on_the_results": {"notes": ["It isn't an altermagnet, since a translation takes one spin's atoms to the other's, which makes the two spins' bands the same at every k-point. None of the orders that were searched is one.", "The remaining notes are on the crystal's structure and ground state.", "The ground state's band edges weren't searched for again with spin–orbit coupling, so its gap with that may be too wide."]}}